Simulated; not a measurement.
{"formula": "Sr2CuCl6", "space_group": "P2_1/c", "property": "lattice thermal conductivity", "of": {"temperature_K": 300}, "method": {"name": "the phonons' Boltzmann equation with three-phonon, four-phonon and isotope scattering but none by spins, and wave-like tunnelling between branches, on forces from r²SCAN+rVV10", "program": "The DFT code, phono3py 4.13 and FourPhonon 1.3, with our own scripts for the force constants", "known_error": "In our test of r²SCAN near 300 K on 7 crystals with such strongly damped phonons, it was typically a factor of 1.4 from the measured value, and mostly too low. None of those was a metal or a magnet, or held hydrogen."}, "notes": ["The crystal is taken as perfectly ordered, and any mixing of its elements on one kind of site, as in a solid solution, would usually lower the conductivity, and greatly if their masses differ widely.", "The conductivity is a mean over directions, for the perfect lattice as it is at 0 K, whether or not that survives to this temperature.", "The force constants were fitted to the forces in 78 randomly displaced supercells, with Born charges found by perturbation theory with PBEsol+U, on the crystal as relaxed in that, with a U of 7 eV on Cu.", "The forces are those of the ferromagnetic state that was calculated, at 0 K. Heat that the spins carry is left out, and so is their scattering of phonons. That scattering would lower the lattice's part, above all where the spins are disordered. In our test at 300 K, MnF₂, MnO and MnTe, and NiO and Fe₂O₃ with a U, came out at 0.7 to 1.4 times their measured conductivities, but Cr₂O₃ at 3.4 times.", "The strongest bonds set the cubic forces' share, which says little of a loosely held atom.", "The carriers' medians are weighted by the heat that each mode carries, and that of the free path needn't be the product of the other two. These medians follow whichever modes still carry the heat, so more scattering can raise them.", "Branches are counted from the lowest at each wavevector.", "The phonons' mesh has 315 wavevectors, and a listed mode's share of the heat is that of all its equivalent wavevectors together. The modes nearest Γ also stand for the longer waves that the mesh misses, so their shares, and those of the lowest frequencies, depend on the mesh. The four-phonon rates are sampled at random, so the lifetime and share of a mode that is scattered mostly that way can be far off.", "Tunnelling between branches is in the conductivity, and is left out of the shares of the heat and of the medians.", "An element's sites are numbered in the order in which the structure lists them.", "The heat capacity and the diffusivity too are the vibrations' alone.", "Wavevectors q are in the reciprocal axes of the conventional cell.", "The remaining notes are on the crystal's structure and ground state.", "Without a U, the gap in r²SCAN+rVV10 of a compound with moments on an open d shell can be several times too narrow.", "r²SCAN+rVV10 can choose the wrong magnetic order, or give one to a crystal that really has none."], "caution": "Some of these results are doubtful; see the notes after them.", "values": {"conductivity_W_per_m_K": 1.0, "conductivity_by_axis_W_per_m_K": {"a": 1.0, "b": 0.94, "c": 1.0}, "principal_conductivities_W_per_m_K": [0.94, 1.0, 1.1], "isotopically_pure_conductivity_W_per_m_K": 1.0, "conductivity_in_100_nm_grains_W_per_m_K": 0.83, "conductivity_by_axis_within_one_100_nm_grain_W_per_m_K": {"a": 0.82, "b": 0.79, "c": 0.84}, "frequency_below_which_heat_is_carried_in_100_nm_grains_cm-1": {"50%": 36, "90%": 111}, "percent_of_heat_by_the_lowest_three_branches_in_100_nm_grains": 72, "lattice_thermal_diffusivity_mm2_per_s": 0.62, "isochoric_heat_capacity_MJ_per_m3_K": 1.62, "heat_carriers": {"median_free_path_nm": 21, "median_speed_km_per_s": 2.0, "median_lifetime_ps": 8.1, "percent_of_heat_capacity_that_carries_half_the_heat": 0.49}, "frequency_below_which_heat_is_carried_cm-1": {"50%": 30, "90%": 97}, "percent_of_heat_by_frequency_cm-1": {"0 to 20": 24, "20 to 40": 46, "40 to 60": 11, "60 to 80": 5, "80 to 100": 4, "100 to 120": 3, "120 to 140": 2, "140 to 160": 1, "over 160": 4}, "percent_of_heat_by_branch": {"1": 31, "2": 24, "3": 23, "4": 2, "5": 2, "6": 1, "7 to 54": 17}, "modes_that_carry_the_most_heat": [{"branch": 3, "at": "q = (1/9, 0, −1/5)", "equivalent_wavevectors": 2, "frequency_cm-1": 26, "speed_km_per_s": 3.7, "lifetime_ps": 18, "percent_of_heat": 3.5}, {"branch": 3, "at": "q = (0, 1/7, 0)", "equivalent_wavevectors": 2, "frequency_cm-1": 22, "speed_km_per_s": 3.5, "lifetime_ps": 19, "percent_of_heat": 3.2}, {"branch": 1, "at": "q = (1/9, 0, 0)", "equivalent_wavevectors": 2, "frequency_cm-1": 14, "speed_km_per_s": 2.2, "lifetime_ps": 42, "percent_of_heat": 3.2}, {"branch": 3, "at": "q = (0, 0, 1/5)", "equivalent_wavevectors": 2, "frequency_cm-1": 30, "speed_km_per_s": 4.0, "lifetime_ps": 11, "percent_of_heat": 2.6}, {"branch": 3, "at": "q = (1/9, 1/7, −1/5)", "equivalent_wavevectors": 4, "frequency_cm-1": 36, "speed_km_per_s": 3.5, "lifetime_ps": 8.3, "percent_of_heat": 2.6}, {"branch": 3, "at": "q = (1/9, 0, 0)", "equivalent_wavevectors": 2, "frequency_cm-1": 28, "speed_km_per_s": 4.0, "lifetime_ps": 10, "percent_of_heat": 2.4}, {"branch": 1, "at": "q = (0, 1/7, 0)", "equivalent_wavevectors": 2, "frequency_cm-1": 14, "speed_km_per_s": 2.2, "lifetime_ps": 35, "percent_of_heat": 2.4}, {"branch": 2, "at": "q = (1/9, 0, −1/5)", "equivalent_wavevectors": 2, "frequency_cm-1": 16, "speed_km_per_s": 2.2, "lifetime_ps": 34, "percent_of_heat": 2.4}], "heat_capacity_weighted_anharmonic_linewidth_percent_of_frequency": 5.3, "cubic_forces_at_classical_thermal_displacements_percent_of_harmonic": 22, "four_phonon_percent_of_heat_carrying_phonons_scattering": 15, "tunnelling_percent_of_conductivity": 25}, "structure": {"cell": {"a": 6.254, "b": 7.757, "c": 10.873, "beta": 123.9}, "sites": [["Sr", "4e", 0.2878, 0.1157, 0.7396], ["Cu", "2a", 0, 0, 0], ["Cl", "4e", 0.1414, 0.0213, 0.243], ["Cl", "4e", 0.2244, 0.6812, 0.0552], ["Cl", "4e", 0.3631, 0.1532, 0.0473]], "relaxed_in": "r²SCAN+rVV10", "starting_structure": "a calculated one from the Alexandria database"}, "ground_state": {"method": "r²SCAN+rVV10", "program": "dft", "energy_above_hull_meV_per_atom": 6, "magnetic_order": "ferromagnetic", "kind_of_order_is_decided_in_this_method": false}, "notes_on_the_results": {"notes": ["The direction of the lowest principal value lies along b.", "The conductivity would be 16% higher without four-phonon scattering, and unchanged in the relaxation-time approximation.", "Our own correction for the longest sound waves, which phono3py's mesh samples poorly, gives 14% of the conductivity.", "The grains' walls are taken to scatter every phonon. The conductivity in grains includes 0.25 W/(m K) of tunnelling, which was calculated again with the walls' scattering added to the modes' widths. The values by axis within one grain include tunnelling.", "Tunnelling isn't calculated again for the mean values without four-phonon scattering and with one isotope of each element, but is held at 0.25 W/(m K).", "By the fitted force constants, the lowest optical mode at Γ is 52 cm⁻¹, with 46% of its kinetic energy on Cu, 34% on Sr and 20% on Cl; and the lowest mode of the waves that double the cell, at q = (1/2, 1/2, 0), is 39 cm⁻¹, with 49% of its kinetic energy on Sr, 40% on Cl (18% on Cl1 and 11% on Cl3) and 11% on Cu. Under 40 cm⁻¹ the fit can be off by tens of cm⁻¹, and can hide a weak instability. A mode can be low because its atoms are heavy, so these shares needn't show which atom is held most loosely.", "At 300 K its phonons are strongly damped. Heat then also shifts their frequencies, which is left out, and can change the value by a third or more.", "A separate calculation of its harmonic spectrum, by frozen waves, found no imaginary mode at its own wavevectors.", "The remaining notes are on the crystal's structure and ground state.", "The magnetic order is undecided, since the lowest states are too close to rank with confidence."]}, "run_times": {"this_property": ["Drawing of randomly displaced supercells: 1 s on 4 vCPUs (AMD EPYC).", "r²SCAN+rVV10 single point, 82 runs (spin-polarised): from 23 s (54 atoms, 6 k-points) to 2.2 min (90 atoms, 2×2×2 k-mesh) on 16 vCPUs, summing to 67 min.", "PBEsol+U single point, 4 runs (18 atoms, spin-polarised): from 13 s (12 k-points, light settings) to 26 s (24 k-points) on 4 vCPUs (Intel Xeon), summing to 78 s.", "PBEsol+U single point, 2 runs (18 atoms, 96 k-points, spin-polarised): 15 to 19 s each on 16 vCPUs (Intel Xeon).", "PBEsol+U search for the lowest filling of the orbitals, 2 runs (18 atoms, 8 k-points, spin-polarised, light settings): 17 to 28 s each on 4 vCPUs (Intel Xeon).", "PBEsol+U relaxation (18 atoms, 54 k-points, spin-polarised, 4 steps): 13 s on 16 vCPUs (AMD EPYC).", "PBEsol+U single point with band energies, 2 runs (18 atoms, 96 k-points, spin-polarised): 16 s (bands at 40 k-points) and 47 s (bands at 121 k-points) on 16 vCPUs (Intel Xeon).", "PBEsol+U DFPT permittivity and Born charges with their ground state (18 atoms, 48 k-points, further k-points of its own for the field's response, spin-polarised): 79 s on 16 vCPUs (Intel Xeon).", "phono3py and FourPhonon, phonon Boltzmann transport with three-phonon scattering and randomly sampled four-phonon processes, after a fit of force constants to given forces (18 atoms, 315 three-phonon q-points): 4.8 min on 16 vCPUs (AMD EPYC).", "Together these used 20 vCPU-hours."]}}